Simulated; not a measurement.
{"formula": "MoNiP2", "space_group": "P6_3/mmc", "property": "shifts of the vibrations at Γ with pressure", "method": {"name": "harmonic modes at Γ, from force constants by perturbation theory in r²SCAN, in cells with 2% less and more volume, with the shape and atoms relaxed", "program": "The DFT code, with our own scripts for the modes and their slopes", "known_error": "In our only test on a metal, Sb, the slope was nearly twice the measured one, while in 14 insulators without moments, half of 62 measured slopes, all under 10 cm⁻¹ per GPa, were met within 0.4."}, "notes": ["A Grüneisen parameter is −d ln ν/d ln V, and a slope is that times the frequency over the bulk modulus, both at zero pressure and 0 K.", "In our tests, two codes' Grüneisen parameters differed by up to 0.15 for lines above 170 cm⁻¹, and mostly by up to 0.4 for those from 90 to 150, and none under 90 was compared. For a line near 90 cm⁻¹ that pressure softens fast, they were −5.9 and −4.4.", "In our tests on 20 non-magnetic metals in r²SCAN, 1.5 times the k-points along each axis changed the highest line's Grüneisen parameter by 3% or less in 18, and by 10 and 14% in the other two.", "The k-points can move a metal's low modes far: in our tests a denser mesh raised one by half in one metal, and made a large imaginary one real in another."], "caution": "Some of these results are doubtful; see the notes after them.", "structure": {"cell": {"a": 3.331, "c": 11.133}, "sites": [["Mo", "2b", 0, 0, 0.25], ["Ni", "2a", 0, 0, 0], ["P", "4f", "1/3", "2/3", 0.112]], "relaxed_in": "r²SCAN", "starting_structure": "a calculated one from the Materials Project"}, "values": {"highest_mode_slope_cm-1_per_GPa": 2.8, "highest_mode_gruneisen_parameter": 1.41, "least_gruneisen_parameter_of_modes_from_50_cm-1": 1.36, "modes": [{"frequency_cm-1": 120, "symmetry": "E2g", "allowed_in": "Raman", "gruneisen_parameter": 2.4, "slope_cm-1_per_GPa": 1.4, "kinetic_energy_and_motion": "Mo 77%, P 23%"}, {"frequency_cm-1": 129, "symmetry": "E2u", "allowed_in": "neither Raman nor infrared", "gruneisen_parameter": 2.2, "slope_cm-1_per_GPa": 1.4, "kinetic_energy_and_motion": "Ni 83%, P 17%"}, {"frequency_cm-1": 172, "symmetry": "B1g", "allowed_in": "neither Raman nor infrared", "gruneisen_parameter": 1.85, "slope_cm-1_per_GPa": 1.6, "kinetic_energy_and_motion": "Mo 74%, P 26%"}, {"frequency_cm-1": 179, "symmetry": "E1u", "allowed_in": "infrared", "gruneisen_parameter": 2.74, "slope_cm-1_per_GPa": 2.5, "kinetic_energy_and_motion": "Ni 66%, Mo 34%"}, {"frequency_cm-1": 209, "symmetry": "B2u", "allowed_in": "neither Raman nor infrared", "gruneisen_parameter": 1.91, "slope_cm-1_per_GPa": 2.0, "kinetic_energy_and_motion": "Ni 92%"}, {"frequency_cm-1": 243, "symmetry": "A2u", "allowed_in": "infrared", "gruneisen_parameter": 2.4, "slope_cm-1_per_GPa": 3.0, "kinetic_energy_and_motion": "Ni 71%, Mo 24%"}, {"frequency_cm-1": 311, "symmetry": "E1g", "allowed_in": "Raman", "gruneisen_parameter": 1.81, "slope_cm-1_per_GPa": 2.8, "kinetic_energy_and_motion": "P 100%; stretches Ni–P"}, {"frequency_cm-1": 323, "symmetry": "E2u", "allowed_in": "neither Raman nor infrared", "gruneisen_parameter": 2.1, "slope_cm-1_per_GPa": 3.4, "kinetic_energy_and_motion": "P 83%, Ni 17%; stretches Ni–P"}, {"frequency_cm-1": 352, "symmetry": "A2u", "allowed_in": "infrared", "gruneisen_parameter": 1.78, "slope_cm-1_per_GPa": 3.1, "kinetic_energy_and_motion": "P 67%, Mo 31%"}, {"frequency_cm-1": 361, "symmetry": "B2u", "allowed_in": "neither Raman nor infrared", "gruneisen_parameter": 1.83, "slope_cm-1_per_GPa": 3.3, "kinetic_energy_and_motion": "P 92%; stretches Ni–P"}, {"frequency_cm-1": 367, "symmetry": "A1g", "allowed_in": "Raman", "gruneisen_parameter": 1.85, "slope_cm-1_per_GPa": 3.4, "kinetic_energy_and_motion": "P 100%"}, {"frequency_cm-1": 384, "symmetry": "E2g", "allowed_in": "Raman", "gruneisen_parameter": 1.36, "slope_cm-1_per_GPa": 2.6, "kinetic_energy_and_motion": "P 77%, Mo 23%"}, {"frequency_cm-1": 393, "symmetry": "B1g", "allowed_in": "neither Raman nor infrared", "gruneisen_parameter": 1.69, "slope_cm-1_per_GPa": 3.3, "kinetic_energy_and_motion": "P 74%, Mo 26%"}, {"frequency_cm-1": 393, "symmetry": "E1u", "allowed_in": "infrared", "gruneisen_parameter": 1.41, "slope_cm-1_per_GPa": 2.8, "kinetic_energy_and_motion": "P 71%, Mo 22%; stretches Ni–P"}], "bulk_modulus_GPa": 198, "percent_change_of_axes_for_1_percent_of_volume": {"a": 0.36, "c": 0.28}}, "ground_state": {"method": "r²SCAN", "program": "dft", "energy_above_hull_meV_per_atom": 0, "magnetic_order": "none"}, "notes_on_the_results": {"notes": ["If it's really a metal, free electrons largely hide the infrared lines.", "A separate calculation of its harmonic spectrum, by frozen waves, found no imaginary mode at its own wavevectors."]}, "run_times": {"this_property": ["r²SCAN relaxation in a fixed cell, 5 runs (8 atoms, 1,125 k-points): from 7 s (1 step) to 10 s (3 steps) on 16 vCPUs (AMD EPYC), summing to 42 s.", "r²SCAN DFPT Γ-point phonons with their ground state, 3 runs (8 atoms, 1,125 k-points): 4.7 to 4.8 min each on 16 vCPUs (AMD EPYC), summing to 14 min.", "Together these used 4.0 vCPU-hours."]}}